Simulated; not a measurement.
{"formula": "Ba2Au2Sn3", "space_group": "Cmcm", "property": "relaxed structure and formation energy", "method": {"name": "r²SCAN", "program": "dft", "known_error": "On alloys and other crystals with few anions or none in our tests, it missed measured formation enthalpies by 0.05 eV per atom and volumes by 1.5% on average. Its competing phases and elements may have used any of our builds. Put on one zero, their energies agreed within 0.13 meV per atom in nine of ten, but about one magnetic run in fifty ended in another state."}, "notes": ["A learned potential took the relaxation's first steps, and DFT finished it. No distortion of lower symmetry was looked for, except any that an order of spins or orbitals brings, so the crystal may be unstable against one.", "The values with spin–orbit coupling rest on a further run, with no atom moved. All the others leave it out.", "The hull is built from a list of measured and predicted phases of these elements, in the same method. Most of those were relaxed by a learned potential and then loosely by DFT, which in a few left the potential's cell as it was.", "In our tests the cohesive energies of 22 transition metals missed by 0.4 eV per atom on average, and a compound carries its elements' errors in proportion.", "The states at the Fermi level are averaged over about 0.1 eV.", "A label such as Ba1 counts that element's sites, in the structure's order.", "The formation energy is relative to bcc Ba, fcc Au and grey Sn.", "Our list of phases has no other structure of this formula, so none was compared.", "r²SCAN puts grey tin, the reference for Sn, about 0.1 eV per atom too far below white tin, the metal (against the real difference in Mehl et al., arXiv:2010.07168). So a metal's formation energy can be about 0.1 eV too high for each Sn atom, as our fit to measured intermetallics also finds, with a wide scatter. That changes its energy above the hull only where elemental Sn is a competing phase."], "structure": {"cell": {"a": 5.074, "b": 21.45, "c": 7.63}, "sites": [["Ba", "4c", 0, 0.0611, 0.25], ["Ba", "4c", 0, 0.8359, 0.25], ["Au", "8f", 0, 0.3145, 0.5638], ["Sn", "4c", 0, 0.2285, 0.25], ["Sn", "8f", 0, 0.4383, 0.0674]], "relaxed_in": "r²SCAN", "before_relaxation": {"source": "a calculated one from the Alexandria database", "space_group": "Cmcm", "cell": {"a": 5.092, "b": 21.615, "c": 7.706}, "sites": [["Ba", "4c", 0, 0.0596, 0.25], ["Ba", "4c", 0, 0.8366, 0.25], ["Au", "8f", 0, 0.3134, 0.5621], ["Sn", "4c", 0, 0.2272, 0.25], ["Sn", "8f", 0, 0.4379, 0.0666]]}}, "values": {"formation_energy_eV_per_atom": -0.631, "energy_above_hull_meV_per_atom": 101, "cohesive_energy_eV_per_atom": 3.59, "band_gap_eV": 0.0, "states_at_fermi_level_per_eV_per_atom": 0.36, "unenhanced_sommerfeld_coefficient_mJ_per_K2_per_mol_of_atoms": 0.86, "density_g_per_cm3": 8.2, "volume_Å3_per_atom": 29.66, "magnetic_order": "none", "formation_energy_with_spin_orbit_eV_per_atom": -0.631, "band_gap_with_spin_orbit_eV": 0.0, "states_at_fermi_level_with_spin_orbit_per_eV_per_atom": 0.36, "dimensions_of_bonding": 3, "is_polar": false, "nearest_neighbours_Å": {"Sn–Sn": 2.79, "Au–Sn": 2.84, "Ba–Sn": 3.43}, "neighbours": {"Ba1": "9 Sn (4 at 3.51, 1 at 3.59 and 4 at 3.91 Å), 4 Au at 3.95 Å and 2 Ba at 4.41 Å", "Ba2": "8 Sn (2 at 3.43, 4 at 3.63 and 2 at 4.06 Å), 6 Au (4 at 3.52 and 2 at 3.53 Å) and 2 Ba at 4.41 Å", "Au": "4 Sn (1 at 2.84, 1 at 3.02 and 2 at 3.05 Å), 1 Au at 2.84 Å and 5 Ba (2 at 3.52, 1 at 3.53 and 2 at 3.95 Å) [2 more Au at 3.88 Å]", "Sn1": "6 Au (2 at 3.02 and 4 at 3.05 Å) and 5 Ba (2 at 3.43, 1 at 3.59 and 2 at 4.06 Å)", "Sn2": "2 Sn at 2.79 and 2.84 Å, 1 Au at 2.84 Å and 6 Ba (2 at 3.51, 2 at 3.63 and 2 at 3.91 Å)"}, "lowest_mixture_of_other_formulas": [{"formula": "BaAuSn2", "space_group": "Cmcm", "share_of_atoms": 0.571, "formation_energy_eV_per_atom": -0.675, "structure_is_by_analogy": true}, {"formula": "BaAuSn", "space_group": "Imm2", "share_of_atoms": 0.429, "formation_energy_eV_per_atom": -0.807, "structure_is_from": "OQMD"}], "energy_above_that_mixture_meV_per_atom": 101}, "notes_on_the_results": {"notes": ["No moments survive from a start with parallel spins."]}, "run_times": {"relaxation_and_ground_state": ["The learned potential PET-MAD, first guess at the structure, which DFT may not use (14 atoms): 14 s on 4 vCPUs (AMD EPYC).", "r²SCAN single point, 2 runs (14 atoms): 27 s (120 k-points, light settings) and 40 s (36 k-points, spin-polarised) on 4 vCPUs (Intel Xeon).", "r²SCAN single point, 2 runs (14 atoms): 16 s (120 k-points, spin-polarised, light settings) and 19 s (240 k-points) on 16 vCPUs (Intel Xeon).", "r²SCAN relaxation (14 atoms, 135 k-points, 6 steps): 20 s on 16 vCPUs (Intel Xeon).", "r²SCAN single point with band energies (14 atoms, 135 k-points, bands at 123 k-points): 24 s on 16 vCPUs (Intel Xeon).", "r²SCAN single point with density of states (14 atoms, 48 k-points, 384-point k-mesh for the density of states): 14 s on 16 vCPUs (AMD EPYC).", "r²SCAN+SOC single point with density of states (14 atoms, 48 k-points, 384-point k-mesh for the density of states): 57 s on 16 vCPUs (Intel Xeon).", "Together these used 45 vCPU-minutes."]}}